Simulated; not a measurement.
{"formula": "Mg5ZrIr6", "space_group": "Cmmm", "property": "optical response and colour of a metal", "method": {"name": "r²SCAN", "program": "dft", "known_error": "In our tests on 21 metals, its reflectance near 633 nm missed the measured one by 4 percentage points in the median, but by 19 to 28 in copper, TiN and AuAl₂, and in an earlier test by 38 in VN."}, "notes": ["The spectrum is that of independent particles, without local fields or spin–orbit coupling. The free electrons' damping isn't calculated, but taken as 0.1 eV. The transitions between bands are smeared by 0.1 eV, and their lifetimes, which would smooth peaks and dips, are left out.", "A reflectance is a flat surface's at normal incidence, and the colour is that of its mirror reflection in daylight. They and ε are means over polarisations. The film is free-standing and has that mean ε, and the sunlight is AM1.5G. The sphere is far smaller than the wavelength, and a value for a range is a mean over photon energy.", "The lowest plasmon is taken as the first energy at which ε₁ rises through zero with an ε₂ under 2, or under 5 if that zero is sharp. The strongest peak of energy loss can lie far higher. Over 8 eV ε₁ often grazes zero, so the plasmon can be many eV wide, and another zero could have counted. Its energy hasn't been tested against measurement."], "structure": {"cell": {"a": 4.423, "b": 13.222, "c": 6.254}, "sites": [["Mg", "2a", 0, 0, 0], ["Mg", "4i", 0, 0.3339, 0], ["Mg", "4j", 0, 0.3309, 0.5], ["Zr", "2d", 0, 0, 0.5], ["Ir", "4l", 0, 0.5, 0.2459], ["Ir", "8n", 0, 0.1677, 0.2471]], "relaxed_in": "r²SCAN", "starting_structure": "a calculated one from the Alexandria database"}, "values": {"unscreened_plasma_energy_of_free_electrons_eV": 6.64, "least_unscreened_plasma_energy_over_polarisations_eV": 6.39, "polarisation_of_plasmon_and_onset": "none, as they are those of the mean ε", "lowest_plasmon_eV": 18.47, "interband_onset_eV": null, "reflectance_percent": {"450 nm": 50, "550 nm": 53, "633 nm": 53, "650 nm": 52}, "permittivity_at_633_nm": {"ε1": -2.1, "ε2": 16}, "interband_ε2": {"0.5 eV": 60, "0.75 eV": 20, "1 eV": 10, "1.25 eV": 7.8, "1.5 eV": 7.3, "2 eV": 15, "3 eV": 11, "5 eV": 8.6}, "plasmonic_quality_−ε1/ε2_at_633_nm": 0.13, "colour_CIELAB": {"L*": 78, "a*": -1, "b*": 2, "C*": 3}, "sunlight_absorbed_by_an_opaque_piece_percent": 34, "daylight_through_a_10_nm_film_percent": 28, "width_of_hyperbolic_range_eV": 0.0, "absorption_of_a_small_sphere_in_water_um2_per_um3": {"400 to 700 nm": 19, "700 to 1350 nm": 7.0}, "mean_interband_ε2_from_800_to_2500_nm": 16}, "ground_state": {"method": "r²SCAN", "program": "dft", "energy_above_hull_meV_per_atom": 34, "magnetic_order": "none"}, "notes_on_the_results": {"notes": ["The free electrons' plasma energy is 6.64 eV (6.9 along a, 6.6 along b and 6.4 along c). The mean ε₁ first rises through zero at 3.54 eV, but with an ε₂ of 9.2 that is too damped to count as a plasmon. The lowest zero that is sharp, or has little loss, is the plasmon at 18.47 eV.", "Up to 8 eV, the mean ε₂ of the transitions between bands has a local peak of 15 at 2.0 eV. It is already over 1 at 0.3 eV, the lowest energy that is looked at, so no onset is given. A clear window, in which it stays under 1 just above the plasmon, is looked for only where the plasmon lies under 5 eV.", "At 633 nm, depending on the polarisation, it reflects 53% along a, 54% along b and 50% along c, a contrast of 4 points.", "Between 0.5 and 5 eV, a small sphere of it in water absorbs with its most prominent peak at 1.60 eV, where its cross-section for each volume is 17 μm² per μm³ and ε is −4.5 + 8.8i for the polarisation that absorbs most. By 5 eV that cross-section has risen further, to 60. The sphere's plasmon needs ε₁ near −3.5 and a small ε₂.", "From 3.41 eV to 4.04 eV, ε₁ is negative for one polarisation and positive for another, and that is the widest of several such stretches. But to count as hyperbolic it has to be larger in size than ε₂ in both, and no such range is 0.05 eV wide. Within that stretch it comes nearest at 3.57 eV, where ε is 0.33 + 8.7i along a, 0.58 + 9.6i along b and −0.56 + 9.3i along c."]}, "run_times": {"this_property": ["r²SCAN single point with independent-particle optics (12 atoms, 320 k-points, 80-point k-mesh for the optics, 175 bands, k·p interpolation between the k-points): 2.4 min on 4 vCPUs (AMD EPYC)."]}}